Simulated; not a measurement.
{"formula": "MgTe2O5", "space_group": "Pbcn", "property": "point defect", "of": {"defect": "interstitial H"}, "method": {"name": "r²SCAN supercell at one k-point, searched from several starting structures in PBEsol, corrected for its size, and set against HSE06's band edges", "program": "VASP 6.6.1, with our DFT code for the band edges and the permittivity, and pydefect 0.10.1 for the correction", "known_error": "Hydrogen's levels were 0.07 eV from measured ones on average in eight semiconductors, though in wide gaps it came out deep where a shallow state is also seen; formation energies were 0.5 eV off for Schottky and Frenkel pairs, nearly all in halides, and a like calculation of neutral oxygen vacancies was 0.8 eV off."}, "notes": ["Charges from +1 to −1 were calculated, in a supercell of 128 atoms whose images lie 12.9 Å apart. There, at one mean-value k-point, away from Γ, VASP relaxed eleven defect structures with PBEsol, and then, with r²SCAN, the best at each charge that the defect held. A relaxation stops, often at its first step in the second functional, once it is predicted to gain under 4 meV more in the first or 8 meV in the second, and that gain is counted. One that runs out of steps may have up to 50 meV left. The size correction (after Kumagai and Oba) uses a static permittivity of 8 to 21 by axis.", "Only its likeliest places were calculated, so a lower one may have been missed. Only the nearest neighbours are listed, so longer bonds may be left out. HSE06 often makes so wide a gap too narrow, by a few tenths of an eV or, in the widest, by over 2 eV, so levels may lie further from one edge or both than is given, and one just inside the true gap may be missed. The edges' error also passes into the formation energies of charged states, and of those with a shallow or localised carrier.", "The remaining notes are on the crystal's structure and ground state.", "The gap in r²SCAN is typically 20 to 30% too narrow, by our tests."], "caution": "Some of these results are doubtful; see the notes after them.", "structure": {"cell": {"a": 7.291, "b": 10.697, "c": 5.988}, "sites": [["Mg", "4c", 0, 0.0574, 0.25], ["Te", "8d", 0.1347, 0.3455, 0.009], ["O", "4c", 0, 0.4372, 0.25], ["O", "8d", 0.1485, 0.066, 0.5504], ["O", "8d", 0.1897, 0.2051, 0.1832]], "relaxed_in": "r²SCAN", "starting_structure": "a measured one from the Crystallography Open Database"}, "values": {"host_band_gap_eV": 3.37, "stable_charges": [1, -1], "further_charges_may_be_stable": true, "transition_levels": [{"charges": "+1/-1", "above_valence_band_eV": 2.04, "below_conduction_band_eV": 1.33}], "formation_energy_with_fermi_level_at_valence_band_top_eV": {"+1": -0.57, "-1": 3.5}, "formation_energy_with_fermi_level_in_mid_gap_eV": 1.12, "growth_for_these_energies": {"favours_the_defect": "most", "chemical_potentials_from_elements_at_0_K_eV": {"H": -0.77}, "in_equilibrium_with": ["the phases into which the crystal would decompose, in its place", "elemental Te", "solid TeO₂ from the Materials Project", "solid Mg₂Te₃O₈ from the Materials Project", "solid MgTeO₃·6H₂O from the Materials Project"]}}, "ground_state": {"method": "r²SCAN", "program": "our DFT code", "energy_above_hull_meV_per_atom": 10, "magnetic_order": "none"}, "notes_on_the_results": {"notes": ["Aligned by the mean electrostatic potential, HSE06's valence-band top lies 0.41 eV below r²SCAN's, and its conduction-band bottom 0.24 eV above r²SCAN's, whose gap is 2.72 eV with the supercell's settings. These values leave out spin–orbit coupling, which narrows the ground state's gap by 0.05 eV. Unless it is said below, a deep level stays put while those edges move, so its depth changes by that edge's shift.", "The level (+1/−1) takes more than one electron at once, but there the charge 0 lies 0.05 eV higher with its electron self-trapped (and its self-interaction taken out), so near that a negative U isn't shown.", "At a charge of +1, it has 1 O at 0.97 Å. At a charge of −1, it has 1 Te at 1.67 Å, and one O atom has moved 0.8 Å away from it.", "These energies put the crystal 11 meV per atom above its competing phases of other formulas, which is within the functional's error, so it is taken as level with them, which narrows the chemical potentials' range or fixes them. From H₂ gas at 1000 K and 1 bar, whatever else that would form, H⁺ costs −0.62 eV with the Fermi level at the valence-band top.", "The following capture's numbers are only for information, and aren't settled, since one of its two states is never stable. At a charge of 0 the defect can capture a hole from the valence-band top, which frees 2.09 eV. The atoms then move, by 9.3 amu^½ Å in mass-weighted distance, and give 1.81 eV to phonons, so the emission peaks at 0.28 eV. Of that relaxation, 0.27 eV is the correction for the cell's size, mostly for the ions' polarisation beyond it. The motion and its forces are only those within the cell. By the forces that set off that motion, the phonons' mean energy is 38 meV, and so the Huang–Rhys factor is 47. That makes the band 0.62 eV wide at half its height in the cold, and 0.78 eV at 300 K. The two states' parabolas cross 0.01 eV up, which is the classical barrier to capture without light. Any error in HSE06's gap passes into these energies. This capture is at the level (+1/0), 2.09 eV above the valence-band top and 1.28 eV below the conduction-band bottom. That isn't among the levels above, since the state at a charge of 0 misses being stable by 0.05 eV where it comes nearest. In that state the electron traps itself. 47% of its orbital is on one Te, with 31% in all on three O nearby. The Te's 4 bonds to O, of 1.86 to 2.34 Å, lengthen by between 0.02 and 0.49 Å. The Te moves 0.61 Å relative to those neighbours. Another bond of 2.41 Å, between one O and one Te, shortens by 0.20 Å.", "With the Fermi level at the valence-band top, the formation energy is 1.52 eV at a charge of 0. By these runs that charge is never stable.", "H₂ and O₂ are taken as no richer than at 1000 K and 1 bar, and all else is at 0 K. Steam and hydrogen's other gaseous compounds are counted only as solids at 0 K, so in a crystal that hydrogen reduces easily the true formation energy is higher. With the Fermi level less than 0.57 eV above the valence-band top its energy is below zero, so it would form until it had pushed the Fermi level back."]}, "run_times": {"this_property": ["Our DFT code, r²SCAN single point (32 atoms, 24 k-points): 17 s on 4 vCPUs (AMD EPYC).", "Our DFT code, HSE06 single point with band energies (32 atoms, 24 k-points, bands at 1 k-point): 3.0 min on 16 vCPUs (AMD EPYC).", "Our DFT code, r²SCAN single point with band energies (32 atoms, 54 k-points, bands at 4 k-points): 11 s on 16 vCPUs (AMD EPYC).", "Our DFT code, r²SCAN DFPT Γ-point phonons, permittivity and Born charges with their ground state (32 atoms, 36 k-points, further k-points of its own for the field's response): 3.0 min on 16 vCPUs (Intel Xeon).", "pydefect, finite-size charge corrections, 16 runs: 2 to 4 s each on 4 vCPUs, summing to 46 s.", "Its runs, timed or not, include those on the perfect crystal, and any on an element, but not those behind its hull of competing phases."]}}